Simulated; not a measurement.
{"subject": "A step of wet etching: the Zr–O bond of Zr(OH)₃–OZr(OH)₃, attacked in water by F⁻, with 1 further water molecule", "context": "The cluster is a free molecule that stands for one site of ZrO₂, with no lattice to hold it. A metal starts with at most four neighbours here, fewer than it has in many solids, and so may react far more easily than its film. Its levels include its uptake of water, which is taken to be fast, so they aren't like for like with a nonmetal's. It can take up only the case's own few waters, which it shares with any second metal, so it may still have too few. The etchant is met in ammonium fluoride and buffered HF. Clusters and etchants are crossed systematically, so this needn't be a workable etch, and one step's rate isn't a film's etch rate.", "cluster_smiles": "[OH][Zr]([OH])([OH])[O:2][Zr:1]([OH])([OH])[OH]", "etchant_smiles": "[F-:3]", "numbered_atoms": "1 is the centre, 2 leaves it, and 3 or an atom like it attacks. Protons on N, O, S and halogens are free to move, so the names are of the starting forms.", "total_charge": -1, "method": {"search": "A learned potential (OrbMol-v2), with a correction for the solvent that we fitted to DFT, searched at random for the complexes, intermediates and saddles, with protons passing directly or by way of the other molecules. It kept only paths on which the named etchant breaks the named bond, though a water may bind the centre too, and which leave the cluster's other bonds whole. So an attack by another of the molecules, on another bond or on a capping group may be faster. It also left out structures with a further bridge to a metal, which can be much lower. Most of that search ran on a quicker network that we taught to copy the potential, which then refined the lowest. A second search tried more of the waters on each metal, and other ways of sharing them and their protons, at the minima and saddles of the likelier paths, and a third did so again at those that then seemed to decide the barrier. DFT converged those that seemed clearly lower, and ωB97M-V chose among them. B3LYP-D4 binds each of a metal's ligands about 10 kJ/mol more weakly than ωB97M-V. That, and its liking for H₃O⁺, were then allowed for in choosing those forms, the paths and the side wells. All structures are closed shells, so no path by way of radicals, or of the solid's own electrons and holes, was searched.", "structures_and_vibrations": "B3LYP-D4 in PySCF, in a C-PCM continuum of water with SMD's radii (but at least 2 Å for metals), then converged the lowest candidates, followed each saddle downhill to both its ends by relaxations in short steps, and gave the vibrations, by differences of its forces. Its basis is def2-SVP on H to F, and def2-TZVP on heavier atoms without the main groups' f functions, with diffuse functions on N, chalcogens and halogens. Every structure, vibration and energy here is from DFT or beyond. ", "energies": "Final energies are single points by PySCF, in the def2-TZVPD basis with density fitting, in SMD's continuum of water at 25 °C, with SMD18's radii for Br and I and at least 2 Å for each metal. Elements past Kr have def2's scalar-relativistic core potentials, and there is no other relativity, no spin–orbit coupling and no counterpoise correction. The second continuum is C-PCM, with 1.2 times the van der Waals radii (1.32 Å for H, and at least 2.4 Å for metals) and no surface tensions. The values in a vacuum are on the same structures. There most ions with two or more negative charges don't bind their last electrons, which only the basis holds in. CCSD(T) is a composite estimate of its basis limit in a vacuum, with ωB97M-V's solvation energy added: Hartree–Fock in quadruple zeta, MP2's correlation extrapolated from triple and quadruple zeta (both by PySCF), and Psi4's DLPNO-CCSD(T) less its local MP2 in triple zeta, with its normal cut-offs, but for a tight one on pairs and looser ones on triples. The bases are jun-cc-pV(n+d)Z for H, B to F and Al to Cl, cc-pwCVnZ for the d block, and aug-cc-pwCVnZ less its highest diffuse shell for the heavier p block, with core potentials from Cu on. The d block's outer cores and the heavier p block's d shells are correlated, and other cores are frozen. On 14 small reactions of ours, the local approximation was 0.014 eV (0.6% of their mean size) from canonical CCSD(T) on average, and at most 0.04 eV (3%), and bound every complex a little too weakly.", "charges_and_bond_orders": "Charges, Wiberg's bond orders (both in intrinsic atomic orbitals) and frontier levels are ωB97M-V's in SMD. Atoms are numbered by their lines in that point's own structure, and angles are in degrees.", "free_energies": "A free energy adds to each method's energy the zero-point and thermal terms of a rigid rotor and harmonic oscillator, with Grimme's free-rotor entropy for soft modes, at 1 mol/L. Each state is the lowest arrangement that was found for it, with no symmetry number or entropy of conformers, so values are for one bond. Changes of conformer and of hydrogen bonds, the moves of protons away from an intermediate's centre or within the reactants' and products' complexes, and a metal's uptake of water are all taken to be fast.", "barriers_and_rates": "The barrier is the largest rise in free energy along the path, from the separate reactants, their complex, or any intermediate that is reached before that rise's top. B3LYP-D4, with estimated thermal terms, judges which minima off the path are so reached. But where such a minimum seemed deep enough to raise the barrier, and its way in lay within about 30 kJ/mol of that top, ωB97M-V at 25 °C settles it for all methods. Every method's barrier is along the path that is lowest by ωB97M-V, which needn't be its own lowest. Rates are Eyring's, with no tunnelling or recrossing. The continuum is that of pure water at 25 °C at every temperature, which is a rough stand-in for a hot or concentrated bath, and its own entropy is counted in the energy. Bringing molecules together costs a gas's entropy here, so a barrier from the separate reactants probably grows too fast with temperature, by roughly 15 kJ/mol in 100 K, and these rates give no reliable activation energy."}, "known_errors": "These calculations missed their check against measurements, in every method. On 31 measured rates of molecules in water, ωB97M-V's barriers are 13 kJ/mol (17%) off on average, which is over a hundredfold in rate. It orders 49 of 53 clearly different pairs of molecules' rates rightly, but its differences are about as far off as the measured ones are large. Against 19 etch rates of Si, Ge and their compounds, each taken as one site's barrier, it's 27 kJ/mol (30%) off, and orders only 16 of 21 clear pairs rightly, so it doesn't predict selectivities. Its 22 activation energies are 30 kJ/mol (51%) too low on average. No molecule tested an oxidation, fluoride's attack on Si, or any bond of Si or Ge but Si–O, and nothing tested HfO₂, ZrO₂, a low-k film or any III–V compound but AlN. For metals, ωB97M-V's barriers are 15 kJ/mol (29%) too low on average for eight exchanges on dissolved Al and Ga. Against nine etch rates of metals' oxides they are 44 (54%) too low, and order only 8 of 14 clear pairs rightly. The continuum alone hydrates a small ion too weakly, so with few waters the separate reactants lie too high, by tens of kJ/mol where there are none, and the levels above them are too low. The barrier can still be much higher, with so little water to carry a proton or hydrate the group that leaves. In our own tests, three new searches in place of the one, with an earlier and less thorough way of following them up, moved 102 barriers by 4 kJ/mol (6%) on average, 13 of them by over 10, and by at most 26. Converging and vibrating the structures again in a triple-zeta basis on every atom moved 21 smaller cases' barriers by 1.2 kJ/mol (1.4%) on average, and by at most 4. The forces leave out the grid's response. Adding it, on a finer grid, moved 34 structures' free energies by 0.3 kJ/mol on average (0.4% of a typical barrier), and by at most 3.", "separate_reactants": {"about": "The zero of every level is the cluster alone at 1 mol/L, and the etchant together with its waters at 1 mol/L, each in the continuum. Its metal has taken up no more water there, so the other levels include any that it then binds.", "cluster": {"centre": "Zr6", "centre's_charge": 1.84, "centre's_neighbours": [{"atoms": "Zr6–O5", "group": "O(Zr), which leaves", "length_ang": 1.965, "bond_order": 0.93, "charge": -0.84, "hydrogen_bonds_accepted": 0}, {"atoms": "Zr6–O7", "group": "OH", "length_ang": 2.01, "bond_order": 0.8, "charge": -0.86, "hydrogen_bonds_accepted": 1, "angle_from_the_leaving_atom": 103}, {"atoms": "Zr6–O8", "group": "OH", "length_ang": 1.994, "bond_order": 0.86, "charge": -0.87, "hydrogen_bonds_accepted": 0, "angle_from_the_leaving_atom": 111}, {"atoms": "Zr6–O9", "group": "OH", "length_ang": 1.986, "bond_order": 0.89, "charge": -0.86, "hydrogen_bonds_accepted": 0, "angle_from_the_leaving_atom": 114}], "highest_filled_eV": -10.892, "lowest_empty_eV": 0.507}, "etchant_with_its_waters": {"molecules": "F⁻ + H₂O", "highest_filled_eV": -10.599}}, "mechanism": "binding first: the metal takes a new group, beside its waters or in place of one, and the bond breaks afterwards", "lowest_path_found": [{"point": "the reactants' complex", "molecules": "Zr₂H₈O₈ + F⁻", "free_energy_at_25_C_kJ_per_mol": {"ωB97M-V": -31.6, "PBE0-D3(BJ)": -26.4, "r²SCAN-D4": -39.7, "LC-ωPBE-D3(BJ)": -24.3, "ωB97M-V in C-PCM": -49.5}, "energy_without_thermal_terms_by_ωB97M-V_kJ_per_mol": -96.9, "centre": "Zr6", "centre's_charge": 1.75, "centre's_neighbours": [{"atoms": "Zr6–O5", "group": "O(Zr), which leaves", "length_ang": 2.0, "bond_order": 0.82, "charge": -0.85, "hydrogen_bonds_accepted": 0}, {"atoms": "Zr6–O7", "group": "OH", "length_ang": 2.009, "bond_order": 0.83, "charge": -0.92, "hydrogen_bonds_accepted": 0, "angle_from_the_leaving_atom": 112}, {"atoms": "Zr6–O8", "group": "OH", "length_ang": 2.018, "bond_order": 0.83, "charge": -0.88, "hydrogen_bonds_accepted": 0, "angle_from_the_leaving_atom": 101}, {"atoms": "Zr6–O9", "group": "OH", "length_ang": 2.023, "bond_order": 0.8, "charge": -0.9, "hydrogen_bonds_accepted": 0, "angle_from_the_leaving_atom": 116}, {"atoms": "Zr6–O11", "group": "OH₂", "length_ang": 2.372, "bond_order": 0.28, "charge": -0.76, "hydrogen_bonds_accepted": 0, "angle_from_the_leaving_atom": 87}]}, {"point": "saddle 1", "what": "Between the two ends of its descents, Zr6–F10 forms.", "unstable_mode_per_cm": "97i", "that_mode_mostly_changes": ["Zr6–F10"], "free_energy_at_25_C_kJ_per_mol": {"ωB97M-V": -20.5, "PBE0-D3(BJ)": -13.7, "r²SCAN-D4": -27.2, "LC-ωPBE-D3(BJ)": -13.8, "ωB97M-V in C-PCM": -44.1}, "energy_without_thermal_terms_by_ωB97M-V_kJ_per_mol": -80.0, "centre": "Zr6", "centre's_charge": 1.79, "centre's_neighbours": [{"atoms": "Zr6–O5", "group": "O(Zr), which leaves", "length_ang": 1.963, "bond_order": 0.93, "charge": -0.86, "hydrogen_bonds_accepted": 0}, {"atoms": "Zr6–O7", "group": "OH", "length_ang": 2.003, "bond_order": 0.83, "charge": -0.9, "hydrogen_bonds_accepted": 0, "angle_from_the_leaving_atom": 102}, {"atoms": "Zr6–O8", "group": "OH", "length_ang": 2.008, "bond_order": 0.83, "charge": -0.92, "hydrogen_bonds_accepted": 0, "angle_from_the_leaving_atom": 114}, {"atoms": "Zr6–O9", "group": "OH", "length_ang": 2.0, "bond_order": 0.86, "charge": -0.87, "hydrogen_bonds_accepted": 0, "angle_from_the_leaving_atom": 111}, {"atoms": "Zr6–F10", "group": "F", "length_ang": 3.094, "bond_order": 0.06, "charge": -0.73, "hydrogen_bonds_accepted": 2, "angle_from_the_leaving_atom": 80}]}, {"point": "intermediate 1", "what": "an intermediate with the bond whole, and a new group other than water on the metal", "molecules": "Zr₂H₈O₈F⁻", "free_energy_at_25_C_kJ_per_mol": {"ωB97M-V": -93.1, "PBE0-D3(BJ)": -77.6, "r²SCAN-D4": -93.5, "LC-ωPBE-D3(BJ)": -84.8, "ωB97M-V in C-PCM": -133.0}, "energy_without_thermal_terms_by_ωB97M-V_kJ_per_mol": -148.0, "centre": "Zr6", "centre's_charge": 1.77, "centre's_neighbours": [{"atoms": "Zr6–O5", "group": "O(Zr), which leaves", "length_ang": 1.988, "bond_order": 0.85, "charge": -0.86, "hydrogen_bonds_accepted": 0}, {"atoms": "Zr6–O7", "group": "OH", "length_ang": 2.047, "bond_order": 0.74, "charge": -0.93, "hydrogen_bonds_accepted": 0, "angle_from_the_leaving_atom": 119}, {"atoms": "Zr6–O8", "group": "OH", "length_ang": 2.046, "bond_order": 0.74, "charge": -0.93, "hydrogen_bonds_accepted": 0, "angle_from_the_leaving_atom": 119}, {"atoms": "Zr6–O9", "group": "OH", "length_ang": 2.099, "bond_order": 0.61, "charge": -0.88, "hydrogen_bonds_accepted": 1, "angle_from_the_leaving_atom": 90}, {"atoms": "Zr6–F10", "group": "F", "length_ang": 2.037, "bond_order": 0.6, "charge": -0.63, "hydrogen_bonds_accepted": 0, "angle_from_the_leaving_atom": 96}]}, {"point": "saddle 2", "what": "Between the two ends of its descents, H15 moves from O3 to O5.", "unstable_mode_per_cm": "1265i", "that_mode_mostly_changes": ["O3–H15", "O5–H15"], "free_energy_at_25_C_kJ_per_mol": {"ωB97M-V": -32.9, "PBE0-D3(BJ)": -24.6, "r²SCAN-D4": -42.9, "LC-ωPBE-D3(BJ)": -29.3, "ωB97M-V in C-PCM": -66.0}, "energy_without_thermal_terms_by_ωB97M-V_kJ_per_mol": -81.4, "centre": "Zr6", "centre's_charge": 1.79, "centre's_neighbours": [{"atoms": "Zr6–O5", "group": "OH(Zr), which leaves", "length_ang": 2.059, "bond_order": 0.68, "charge": -0.88, "hydrogen_bonds_accepted": 0}, {"atoms": "Zr6–O7", "group": "OH", "length_ang": 2.052, "bond_order": 0.7, "charge": -0.89, "hydrogen_bonds_accepted": 1, "angle_from_the_leaving_atom": 89}, {"atoms": "Zr6–O8", "group": "OH", "length_ang": 2.033, "bond_order": 0.76, "charge": -0.91, "hydrogen_bonds_accepted": 0, "angle_from_the_leaving_atom": 93}, {"atoms": "Zr6–O9", "group": "OH", "length_ang": 2.036, "bond_order": 0.77, "charge": -0.91, "hydrogen_bonds_accepted": 0, "angle_from_the_leaving_atom": 92}, {"atoms": "Zr6–F10", "group": "F", "length_ang": 2.039, "bond_order": 0.6, "charge": -0.63, "hydrogen_bonds_accepted": 0, "angle_from_the_leaving_atom": 179}], "other_changing_bonds": [{"atoms": "O3–H15", "length_ang": 1.227, "bond_order": 0.4}, {"atoms": "O5–H15", "length_ang": 1.201, "bond_order": 0.41}]}, {"point": "intermediate 2", "what": "an intermediate with the bond whole, and a new group other than water on the metal", "molecules": "Zr₂H₈O₈F⁻", "free_energy_at_25_C_kJ_per_mol": {"ωB97M-V": -88.4, "PBE0-D3(BJ)": -69.6, "r²SCAN-D4": -86.0, "LC-ωPBE-D3(BJ)": -79.9, "ωB97M-V in C-PCM": -124.0}, "energy_without_thermal_terms_by_ωB97M-V_kJ_per_mol": -148.4, "centre": "Zr6", "centre's_charge": 1.82, "centre's_neighbours": [{"atoms": "Zr6–O5", "group": "OH(Zr), which leaves", "length_ang": 2.168, "bond_order": 0.47, "charge": -0.84, "hydrogen_bonds_accepted": 0}, {"atoms": "Zr6–O7", "group": "OH", "length_ang": 2.016, "bond_order": 0.81, "charge": -0.89, "hydrogen_bonds_accepted": 0, "angle_from_the_leaving_atom": 90}, {"atoms": "Zr6–O8", "group": "OH", "length_ang": 1.997, "bond_order": 0.85, "charge": -0.91, "hydrogen_bonds_accepted": 0, "angle_from_the_leaving_atom": 88}, {"atoms": "Zr6–O9", "group": "OH", "length_ang": 2.047, "bond_order": 0.71, "charge": -0.89, "hydrogen_bonds_accepted": 1, "angle_from_the_leaving_atom": 85}, {"atoms": "Zr6–F10", "group": "F", "length_ang": 2.018, "bond_order": 0.64, "charge": -0.61, "hydrogen_bonds_accepted": 0, "angle_from_the_leaving_atom": 176}]}, {"point": "saddle 3", "what": "Between the two ends of its descents, Zr6–O5 breaks.", "unstable_mode_per_cm": "116i", "that_mode_mostly_changes": ["O5–Zr6"], "free_energy_at_25_C_kJ_per_mol": {"ωB97M-V": -31.8, "PBE0-D3(BJ)": -19.0, "r²SCAN-D4": -35.5, "LC-ωPBE-D3(BJ)": -23.2, "ωB97M-V in C-PCM": -58.2}, "energy_without_thermal_terms_by_ωB97M-V_kJ_per_mol": -93.8, "centre": "Zr6", "centre's_charge": 1.77, "centre's_neighbours": [{"atoms": "Zr6–O5", "group": "OH(Zr), which leaves", "length_ang": 2.895, "bond_order": 0.1, "charge": -0.86, "hydrogen_bonds_accepted": 0}, {"atoms": "Zr6–O3", "group": "OH", "length_ang": 2.087, "bond_order": 0.64, "charge": -0.89, "hydrogen_bonds_accepted": 1, "angle_from_the_leaving_atom": 81}, {"atoms": "Zr6–O7", "group": "OH", "length_ang": 2.074, "bond_order": 0.67, "charge": -0.89, "hydrogen_bonds_accepted": 1, "angle_from_the_leaving_atom": 88}, {"atoms": "Zr6–O8", "group": "OH", "length_ang": 2.075, "bond_order": 0.66, "charge": -0.91, "hydrogen_bonds_accepted": 1, "angle_from_the_leaving_atom": 64}, {"atoms": "Zr6–O9", "group": "OH", "length_ang": 2.003, "bond_order": 0.86, "charge": -0.86, "hydrogen_bonds_accepted": 0, "angle_from_the_leaving_atom": 169}, {"atoms": "Zr6–F10", "group": "F", "length_ang": 2.031, "bond_order": 0.61, "charge": -0.62, "hydrogen_bonds_accepted": 0, "angle_from_the_leaving_atom": 80}]}, {"point": "the products' complex", "molecules": "ZrH₄O₄F⁻ + ZrH₄O₄", "free_energy_at_25_C_kJ_per_mol": {"ωB97M-V": -40.4, "PBE0-D3(BJ)": -35.6, "r²SCAN-D4": -46.3, "LC-ωPBE-D3(BJ)": -34.8, "ωB97M-V in C-PCM": -60.3}, "energy_without_thermal_terms_by_ωB97M-V_kJ_per_mol": -99.2, "centre": "Zr6", "centre's_charge": 1.82, "centre's_neighbours": [{"atoms": "Zr6–O5", "group": "OH(Zr), which leaves", "length_ang": 4.068, "bond_order": 0, "charge": -0.91, "hydrogen_bonds_accepted": 0}, {"atoms": "Zr6–O7", "group": "OH", "length_ang": 2.054, "bond_order": 0.71, "charge": -0.87, "hydrogen_bonds_accepted": 1}, {"atoms": "Zr6–O8", "group": "OH", "length_ang": 2.029, "bond_order": 0.8, "charge": -0.9, "hydrogen_bonds_accepted": 0}, {"atoms": "Zr6–O9", "group": "OH", "length_ang": 2.03, "bond_order": 0.75, "charge": -0.86, "hydrogen_bonds_accepted": 1}, {"atoms": "Zr6–F10", "group": "F", "length_ang": 2.04, "bond_order": 0.59, "charge": -0.63, "hydrogen_bonds_accepted": 0}, {"atoms": "Zr6–O11", "group": "OH", "length_ang": 2.076, "bond_order": 0.66, "charge": -0.88, "hydrogen_bonds_accepted": 1}]}], "barrier": {"at_25_C_kJ_per_mol": {"ωB97M-V": 61.3, "PBE0-D3(BJ)": 58.5, "r²SCAN-D4": 58.1, "LC-ωPBE-D3(BJ)": 61.6, "ωB97M-V in C-PCM": 74.8}, "range_over_the_methods_kJ_per_mol": 16.7, "that_range_as_percent_of_ωB97M-V's_barrier": 27, "by_ωB97M-V_it_runs": "from intermediate 1 to saddle 3", "its_parts_by_ωB97M-V_kJ_per_mol": {"energy_in_a_vacuum": 39.2, "the_continuum": 15.0, "zero_point_energy": 1.5, "thermal_enthalpy": -4.9, "minus_T_times_entropy": 10.5}, "the_same_rise_by_the_structures'_B3LYP-D4_kJ_per_mol": 63.7}, "rates": [{"celsius": 25, "barrier_by_ωB97M-V_kJ_per_mol": 61.3, "log10_of_the_rate_per_second_with_1_mol_per_L_of_etchant": {"ωB97M-V": 2.0, "PBE0-D3(BJ)": 2.5, "r²SCAN-D4": 2.6, "LC-ωPBE-D3(BJ)": 2.0, "ωB97M-V in C-PCM": -0.3}}, {"celsius": 80, "barrier_by_ωB97M-V_kJ_per_mol": 63.1, "log10_of_the_rate_per_second_with_1_mol_per_L_of_etchant": {"ωB97M-V": 3.5, "PBE0-D3(BJ)": 3.9, "r²SCAN-D4": 4.0, "LC-ωPBE-D3(BJ)": 3.5, "ωB97M-V in C-PCM": 1.5}}], "net_reaction": {"about": "That bond's reaction with the neutral reagent, between separate molecules in the continuum with no explicit water, each at 1 mol/L but for water, which is pure. Against eight measured equilibria, ωB97M-V's net reactions are 28 kJ/mol (109%) too favourable for the four in which HF replaces a borate's OH, and 6 (47%) off on average for the rest. Against the NBS tables (Wagman et al., J. Phys. Chem. Ref. Data 11, Suppl. 2, 1982), ωB97M-V in SMD hydrates a lone HF 14 kJ/mol (43%) too weakly, and a water 4 kJ/mol (16%) too strongly, which by itself makes the side with HF too high.", "smiles": "F + [OH][Zr]([OH])([OH])[O][Zr]([OH])([OH])[OH] >> [OH][Zr]([OH])([OH])[F] + [OH][Zr]([OH])([OH])[OH]", "free_energy_at_25_C_kJ_per_mol": {"ωB97M-V": -51.7, "PBE0-D3(BJ)": -47.3, "r²SCAN-D4": -50.2, "LC-ωPBE-D3(BJ)": -54.2, "CCSD(T)": -39.8, "ωB97M-V in C-PCM": -50.4}, "energy_without_thermal_terms_by_ωB97M-V_kJ_per_mol": -27.8}, "other_saddles_or_held_points": {"about": "These are the structures' own B3LYP-D4 energies, with no thermal terms, above the reactants' complex. None is on the paths above.", "list": [{"between": ["the products' complex", "intermediate 1"], "is_a_saddle": true, "energy_kJ_per_mol": 33.0, "changing_bonds_ang": ["O–Zr 3.15"]}]}, "starts_in_the_search": 9436, "series": ["M(OH)₃–OM(OH)₃, in which what changes is the element M", "Zr(OH)₃–OZr(OH)₃ with each etchant"], "structures_ang": {"the separate cluster": ["O -2.193 0.197 0.410", "Zr -0.830 1.626 0.613", "O -0.705 2.315 2.484", "O -1.152 3.175 -0.607", "O 0.803 0.642 0.095", "Zr 1.154 -1.198 -0.498", "O -0.678 -2.026 -0.481", "O 2.355 -2.143 0.782", "O 2.017 -1.304 -2.283", "H -1.859 -0.671 0.086", "H -0.730 1.782 3.292", "H -1.416 3.128 -1.537", "H -1.011 -2.685 -1.108", "H 2.250 -2.194 1.743", "H 1.997 -0.644 -2.992"], "the reactants' complex": ["O 2.569 -0.200 0.220", "Zr 1.212 0.503 1.543", "O 1.857 0.614 3.435", "O 0.708 2.315 0.930", "O -0.292 -0.701 1.203", "Zr -1.373 -1.076 -0.437", "O -2.249 0.578 -1.165", "O -3.027 -1.892 0.379", "O -0.862 -2.724 -1.493", "F -0.229 2.328 -1.526", "O 0.419 -0.118 -1.660", "H 3.441 0.187 0.059", "H 1.686 -0.010 4.156", "H 0.330 2.407 0.010", "H -1.655 1.346 -1.339", "H -3.671 -1.479 0.971", "H -0.436 -2.711 -2.362", "H 0.271 0.884 -1.676", "H 1.300 -0.250 -1.248"], "saddle 1": ["O 2.208 -1.494 1.532", "Zr 0.359 -0.705 1.387", "O -0.423 -2.171 0.207", "O 0.049 -0.728 3.386", "O 0.778 0.891 0.262", "Zr 0.545 1.179 -1.666", "O -0.147 -0.602 -2.266", "O -0.669 2.713 -2.118", "O 2.304 1.550 -2.542", "F -2.402 1.326 -0.733", "O -1.746 0.178 1.303", "H 2.887 -1.622 0.855", "H 0.052 -3.010 0.109", "H -0.546 -0.125 3.854", "H -0.310 -1.265 -1.562", "H -1.521 2.474 -1.678", "H 3.137 1.076 -2.407", "H -2.495 -0.331 1.648", "H -2.060 0.666 0.429"], "intermediate 1": ["O 1.267 0.571 -2.907", "Zr 1.215 0.993 -0.910", "O 1.076 -1.325 -0.892", "O 1.495 2.976 -1.106", "O -0.539 0.996 -0.010", "Zr -1.722 0.029 1.261", "O -3.587 -0.546 0.643", "O -1.058 -0.327 3.163", "O -0.925 -1.804 0.620", "F -2.612 1.700 2.012", "O 2.814 0.680 0.300", "H 1.377 1.298 -3.537", "H 0.289 -1.624 -0.307", "H 2.167 3.487 -1.576", "H 0.946 -1.730 -1.763", "H -0.493 -1.096 3.323", "H -1.103 -2.689 0.965", "H -3.679 -1.375 0.152", "H 3.074 -0.213 0.566"], "saddle 2": ["O 1.571 2.090 1.131", "Zr 1.403 0.925 -0.480", "O -0.164 1.956 -1.771", "O 2.170 -0.856 -0.015", "O -0.532 0.074 -0.468", "Zr -1.461 -1.211 0.845", "O 0.079 -2.541 0.580", "O -1.339 0.117 2.380", "O -3.134 -1.278 -0.312", "F -2.384 -2.507 2.121", "O 2.781 1.569 -1.790", "H 1.429 1.777 2.037", "H -0.073 1.871 -2.732", "H 1.533 -1.572 0.227", "H -0.684 0.973 -1.250", "H -0.911 0.971 2.221", "H -3.180 -0.746 -1.120", "H 0.170 -3.324 1.141", "H 2.727 1.713 -2.744"], "intermediate 2": ["O -1.853 0.609 1.177", "Zr -0.559 1.676 -0.015", "O 0.850 2.900 0.805", "O -1.811 3.165 -0.400", "O 0.841 0.040 0.488", "Zr 0.673 -2.040 -0.101", "O 2.197 -2.498 1.137", "O -1.217 -1.992 0.542", "O 1.059 -1.360 -1.993", "F 0.471 -3.934 -0.769", "O -0.388 1.029 -1.910", "H -2.776 0.894 1.246", "H 1.746 2.578 0.979", "H -2.405 3.920 -0.446", "H 2.174 -2.381 2.097", "H -1.564 -1.110 0.823", "H 0.928 -1.939 -2.758", "H 1.501 0.235 1.168", "H 0.133 0.208 -2.070"], "saddle 3": ["O -0.195 -2.451 -0.734", "Zr -1.764 -1.397 -0.113", "O 0.180 0.980 1.896", "O -3.475 -2.348 -0.524", "O -1.464 0.405 -0.910", "Zr 1.107 1.318 0.058", "O 1.714 -0.664 0.135", "O 0.906 1.134 -2.000", "O 2.870 2.187 0.445", "F 0.119 3.089 -0.047", "O -1.578 -1.079 1.835", "H 0.627 -1.947 -0.504", "H -0.848 0.590 -1.654", "H -4.023 -2.274 -1.318", "H -0.248 1.740 2.316", "H 1.370 0.421 -2.462", "H 3.687 1.688 0.583", "H 1.942 -1.051 0.993", "H -0.927 -0.341 2.005"], "the products' complex": ["O -1.691 0.475 -1.602", "Zr -2.445 -0.156 0.113", "O -4.439 -0.348 0.181", "O -1.579 -1.897 0.512", "O -1.811 1.120 1.507", "Zr 1.925 0.102 0.258", "O 1.155 -1.783 0.526", "O 3.735 0.368 -0.621", "O 0.849 1.655 1.001", "F 2.976 -0.163 1.987", "O 0.996 0.218 -1.595", "H -0.698 0.415 -1.691", "H -5.064 -0.031 -0.487", "H -0.586 -1.923 0.534", "H 1.515 -2.319 1.248", "H 3.767 0.574 -1.567", "H -0.859 1.378 1.418", "H 0.945 2.558 0.664", "H 1.308 -0.242 -2.387"]}, "run_times": ["search by a learned potential (OrbMol-v2) plus a model of solvation, 5 runs (4 to 19 atoms): 24 to 1,522 s each on 16 vCPUs (AMD EPYC, Intel Xeon).", "convergence of saddles, with the descents to their ends, by B3LYP-D4 in C-PCM water, in PySCF, 5 runs (19 atoms): 609 to 1,328 s each on 8 vCPUs (AMD EPYC, Intel Xeon).", "relaxation of the lowest candidates by B3LYP-D4 in C-PCM water, in PySCF, 5 runs (15 to 19 atoms): 233 to 839 s each on 8 vCPUs (AMD EPYC, Intel Xeon).", "vibrations by B3LYP-D4 in C-PCM water, in PySCF, 9 runs (15 to 19 atoms): 340 to 660 s each on 16 vCPUs (AMD EPYC, Intel Xeon).", "def2-TZVPD single points in PySCF, in four functionals in SMD water, and in ωB97M-V also in C-PCM and a vacuum, 14 runs (2 to 19 atoms): 11 to 1,030 s each on 4 vCPUs (AMD EPYC, Intel Xeon).", "search by a learned potential (OrbMol-v2) plus a model of solvation, 4 runs (2 to 9 atoms): 11 to 240 s each on 4 vCPUs (AMD EPYC).", "relaxation of the lowest candidates by B3LYP-D4 in C-PCM water, in PySCF, 4 runs (2 to 9 atoms): 12 to 136 s each on 4 vCPUs (AMD EPYC).", "vibrations by B3LYP-D4 in C-PCM water, in PySCF, 4 runs (2 to 9 atoms): 7 to 133 s each on 4 vCPUs (AMD EPYC)."]}